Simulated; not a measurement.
{"series": "Ions by the loss of EtCp from Y(EtCp)ₙ, in the gas", "what_changes": "the number of EtCp ligands, n", "about": "These values are gathered from the members' own records, and the series may have further members that aren't given here. A pair of members is compared in the methods that have both. The methods disagree on it if two put it in opposite orders, each by more than any stated margin, and it's otherwise too close to tell if one is within that margin. Signs are counted likewise. A percentage is null where the mean size is within the margin. Agreement between methods doesn't show that they're right.", "quantities": [{"quantity": "the threshold at 0 K of dissociative attachment, with the electron on what is lost, in eV", "methods_and_checks": ["A threshold is the least energy that an electron has to bring for the parts at rest, with no barrier or resonance calculated, and a negative one means that the step gives out energy. Single points in PySCF, in a triple-zeta basis with diffuse functions (quadruple zeta for CCSD(T)), on ωB97X-D3(BJ) structures, with a shared spin–orbit shift and, unless the value is vertical, zero-point energy. A member may never have been made. Each ion has the lowest form that any start reached. Other isomers weren't searched for, and may lie lower. Thresholds of attachment aren't checked against measurements."], "members": [{"member": "e⁻ + Y(EtCp) → Y + EtCp⁻", "note": "The methods disagree on the spin of Y(EtCp): the triplet is lower in r²SCAN-D4, by up to 0.20 eV. The relaxed Y(EtCp) is taken as the singlet in every method. One determinant may give only part of the spin–orbit lowering of the free Y, so thresholds that produce it may be too high.", "ωB97M-V": 2.33, "PBE0-D3(BJ)": 2.29, "r²SCAN-D4": 2.05, "B2GP-PLYP-D3(BJ)": 2.45, "CCSD(T)": 2.51}, {"member": "e⁻ + Y(EtCp)2 → Y(EtCp) + EtCp⁻", "note": "The methods disagree on the spin of Y(EtCp): the triplet is lower in r²SCAN-D4, by up to 0.20 eV. The relaxed Y(EtCp) is taken as the singlet in every method.", "ωB97M-V": 2.4, "PBE0-D3(BJ)": 2.6, "r²SCAN-D4": 2.78, "B2GP-PLYP-D3(BJ)": 2.5}, {"member": "e⁻ + Y(EtCp)3 → Y(EtCp)2 + EtCp⁻", "ωB97M-V": 2.49, "PBE0-D3(BJ)": 2.29, "r²SCAN-D4": 2.24, "B2GP-PLYP-D3(BJ)": 2.53}], "agreement": {"margin": 0.05, "all methods": {"on_each_member's_sign": {"agree": 3, "disagree": 0}, "on_each_pair's_order": {"agree": 0, "disagree": 1, "too_close_to_tell": 2}}, "PBE0-D3(BJ) against ωB97M-V": {"on_each_member's_sign": {"agree": 3, "disagree": 0}, "on_each_pair's_order": {"agree": 1, "disagree": 1, "too_close_to_tell": 1}, "mean_difference": -0.0133, "mean_absolute_difference_as_percent_of_the_mean_size": 6.1, "mean_absolute_difference_in_changes_between_members_as_percent_of_their_mean_size": 250.0}, "r²SCAN-D4 against ωB97M-V": {"on_each_member's_sign": {"agree": 3, "disagree": 0}, "on_each_pair's_order": {"agree": 2, "disagree": 1}, "mean_difference": -0.05, "mean_absolute_difference_as_percent_of_the_mean_size": 12.6, "mean_absolute_difference_in_changes_between_members_as_percent_of_their_mean_size": 412.5}, "B2GP-PLYP-D3(BJ) against ωB97M-V": {"on_each_member's_sign": {"agree": 3, "disagree": 0}, "on_each_pair's_order": {"agree": 1, "disagree": 0, "too_close_to_tell": 2}, "mean_difference": 0.0867, "mean_absolute_difference_as_percent_of_the_mean_size": 3.6, "mean_absolute_difference_in_changes_between_members_as_percent_of_their_mean_size": 50.0}}}, {"quantity": "the threshold at 0 K of dissociative ionisation, in eV", "methods_and_checks": ["A threshold is the least energy that an electron has to bring for the parts at rest, with no barrier or resonance calculated, and a negative one means that the step gives out energy. Single points in PySCF, in a triple-zeta basis with diffuse functions (quadruple zeta for CCSD(T)), on ωB97X-D3(BJ) structures, with a shared spin–orbit shift and, unless the value is vertical, zero-point energy. A member may never have been made. Each ion has the lowest form that any start reached. Other isomers weren't searched for, and may lie lower. The check that follows covers only the members that are marked as within it. On 16 measured thresholds of dissociative ionisation (of halomethanes, three hydrides and three carbonyls), ωB97M-V is off by a mean of 0.25 eV (2.1%), which passes the limit of 3% that was set beforehand, as do its trends."], "members": [{"member": "e⁻ + Y(EtCp) → Y⁺ + EtCp + 2 e⁻", "note": "The methods disagree on the spin of Y(EtCp): the triplet is lower in r²SCAN-D4, by up to 0.20 eV. The relaxed Y(EtCp) is taken as the singlet in every method. The methods disagree on the spin of Y⁺: the triplet is lower in PBE0-D3(BJ) and r²SCAN-D4, by up to 0.10 eV. The relaxed Y⁺ is taken as the singlet in every method. Its own record has more doubts.", "ωB97M-V": 10.16, "PBE0-D3(BJ)": 10.15, "r²SCAN-D4": 9.78, "B2GP-PLYP-D3(BJ)": 10.31, "CCSD(T)": 10.35}, {"member": "e⁻ + Y(EtCp)2 → Y(EtCp)⁺ (rearranged) + EtCp + 2 e⁻", "note": "Y(EtCp)⁺ has 1 new Y–C contact at a bonding distance (2.75 Å) and 2 new Y–H contacts at a bonding distance (2.48 Å). So this value isn't comparable with an intact ion's.", "ωB97M-V": 9.36, "PBE0-D3(BJ)": 9.21, "r²SCAN-D4": 9.09, "B2GP-PLYP-D3(BJ)": 9.51}, {"member": "e⁻ + Y(EtCp)3 → Y(EtCp)2⁺ (rearranged) + EtCp + 2 e⁻", "note": "Y(EtCp)2⁺ has 2 new Y–C contacts at a bonding distance (2.86 Å). So this value isn't comparable with an intact ion's.", "ωB97M-V": 8.34, "PBE0-D3(BJ)": 8.15, "r²SCAN-D4": 8.09, "B2GP-PLYP-D3(BJ)": 8.43}], "agreement": {"margin": 0.05, "all methods": {"on_each_member's_sign": {"agree": 3, "disagree": 0}, "on_each_pair's_order": {"agree": 3, "disagree": 0}}, "PBE0-D3(BJ) against ωB97M-V": {"on_each_member's_sign": {"agree": 3, "disagree": 0}, "on_each_pair's_order": {"agree": 3, "disagree": 0}, "mean_difference": -0.117, "mean_absolute_difference_as_percent_of_the_mean_size": 1.3, "mean_absolute_difference_in_changes_between_members_as_percent_of_their_mean_size": 9.9}, "r²SCAN-D4 against ωB97M-V": {"on_each_member's_sign": {"agree": 3, "disagree": 0}, "on_each_pair's_order": {"agree": 3, "disagree": 0}, "mean_difference": -0.3, "mean_absolute_difference_as_percent_of_the_mean_size": 3.2, "mean_absolute_difference_in_changes_between_members_as_percent_of_their_mean_size": 7.1}, "B2GP-PLYP-D3(BJ) against ωB97M-V": {"on_each_member's_sign": {"agree": 3, "disagree": 0}, "on_each_pair's_order": {"agree": 3, "disagree": 0}, "mean_difference": 0.13, "mean_absolute_difference_as_percent_of_the_mean_size": 1.4, "mean_absolute_difference_in_changes_between_members_as_percent_of_their_mean_size": 3.3}}}, {"quantity": "the threshold at 0 K of dissociative attachment, with the electron on what remains, in eV", "methods_and_checks": ["A threshold is the least energy that an electron has to bring for the parts at rest, with no barrier or resonance calculated, and a negative one means that the step gives out energy. Single points in PySCF, in a triple-zeta basis with diffuse functions (quadruple zeta for CCSD(T)), on ωB97X-D3(BJ) structures, with a shared spin–orbit shift and, unless the value is vertical, zero-point energy. A member may never have been made. Each ion has the lowest form that any start reached. Other isomers weren't searched for, and may lie lower. Thresholds of attachment aren't checked against measurements."], "members": [{"member": "e⁻ + Y(EtCp)2 → Y(EtCp)⁻ + EtCp", "note": "In the reference determinant of B2GP-PLYP-D3(BJ), Y(EtCp)⁻ is a mixture of spins (⟨S²⟩ is 0.90, against 0.75 for a pure doublet), which makes B2GP-PLYP-D3(BJ) less sure.", "ωB97M-V": 3.77, "PBE0-D3(BJ)": 3.62, "r²SCAN-D4": 3.46, "B2GP-PLYP-D3(BJ)": 3.95}, {"member": "e⁻ + Y(EtCp)3 → Y(EtCp)2⁻ + EtCp", "note": "In ωB97M-V, Y(EtCp)2⁻ is a mixture of spins (⟨S²⟩ is 0.28, against 0.00 for a pure singlet), and no energy is corrected for that.", "ωB97M-V": 3.87, "PBE0-D3(BJ)": 3.54, "r²SCAN-D4": 3.36, "B2GP-PLYP-D3(BJ)": 3.96}], "agreement": {"margin": 0.05, "all methods": {"on_each_member's_sign": {"agree": 2, "disagree": 0}, "on_each_pair's_order": {"agree": 0, "disagree": 1}}, "PBE0-D3(BJ) against ωB97M-V": {"on_each_member's_sign": {"agree": 2, "disagree": 0}, "on_each_pair's_order": {"agree": 0, "disagree": 1}, "mean_difference": -0.24, "mean_absolute_difference_as_percent_of_the_mean_size": 6.3, "mean_absolute_difference_in_changes_between_members_as_percent_of_their_mean_size": 180.0}, "r²SCAN-D4 against ωB97M-V": {"on_each_member's_sign": {"agree": 2, "disagree": 0}, "on_each_pair's_order": {"agree": 0, "disagree": 1}, "mean_difference": -0.41, "mean_absolute_difference_as_percent_of_the_mean_size": 10.7, "mean_absolute_difference_in_changes_between_members_as_percent_of_their_mean_size": 200.0}, "B2GP-PLYP-D3(BJ) against ωB97M-V": {"on_each_member's_sign": {"agree": 2, "disagree": 0}, "on_each_pair's_order": {"agree": 0, "disagree": 0, "too_close_to_tell": 1}, "mean_difference": 0.135, "mean_absolute_difference_as_percent_of_the_mean_size": 3.5, "mean_absolute_difference_in_changes_between_members_as_percent_of_their_mean_size": 90.0}}}]}